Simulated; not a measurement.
{"formula": "Ta3S4", "space_group": "P6_3/m", "property": "shifts of the vibrations at Γ with pressure", "method": {"name": "harmonic modes at Γ, from force constants by perturbation theory in r²SCAN, in cells with 2% less and more volume, with the shape and atoms relaxed", "program": "The DFT code, with our own scripts for the modes and their slopes", "known_error": "In our only test on a metal, Sb, the slope was nearly twice the measured one, while in 14 insulators without moments, half of 62 measured slopes, all under 10 cm⁻¹ per GPa, were met within 0.4."}, "notes": ["A Grüneisen parameter is −d ln ν/d ln V, and a slope is that times the frequency over the bulk modulus, both at zero pressure and 0 K.", "In our tests, two codes' Grüneisen parameters differed by up to 0.15 for lines above 170 cm⁻¹, and mostly by up to 0.4 for those from 90 to 150, and none under 90 was compared. For a line near 90 cm⁻¹ that pressure softens fast, they were −5.9 and −4.4.", "In our tests on 20 non-magnetic metals in r²SCAN, 1.5 times the k-points along each axis changed the highest line's Grüneisen parameter by 3% or less in 18, and by 10 and 14% in the other two.", "The k-points can move a metal's low modes far: in our tests a denser mesh raised one by half in one metal, and made a large imaginary one real in another.", "The values leave out spin–orbit coupling."], "caution": "Some of these results are doubtful; see the notes after them.", "structure": {"cell": {"a": 9.634, "c": 3.34}, "sites": [["Ta", "6h", 0.4846, 0.1099, 0.25], ["S", "2c", "1/3", "2/3", 0.25], ["S", "6h", 0.3461, 0.2851, 0.25]], "relaxed_in": "r²SCAN", "starting_structure": "a calculated one from the Open Quantum Materials Database"}, "values": {"highest_mode_slope_cm-1_per_GPa": 3.7, "highest_mode_gruneisen_parameter": 0.9, "least_gruneisen_parameter_of_modes_from_50_cm-1": 0.3, "modes": [{"frequency_cm-1": 70, "symmetry": "Bu", "allowed_in": "neither Raman nor infrared", "gruneisen_parameter": 0.8, "slope_cm-1_per_GPa": 0.6, "kinetic_energy_and_motion": "Ta 84%, S 16%"}, {"frequency_cm-1": 91, "symmetry": "E2u", "allowed_in": "neither Raman nor infrared", "gruneisen_parameter": 2.1, "slope_cm-1_per_GPa": 2.0, "kinetic_energy_and_motion": "Ta 90%"}, {"frequency_cm-1": 101, "symmetry": "E1u", "allowed_in": "infrared", "gruneisen_parameter": 2.7, "slope_cm-1_per_GPa": 2.9, "kinetic_energy_and_motion": "Ta 90%"}, {"frequency_cm-1": 118, "symmetry": "E2g", "allowed_in": "Raman", "gruneisen_parameter": 1.4, "slope_cm-1_per_GPa": 1.7, "kinetic_energy_and_motion": "Ta 82%, S 18%"}, {"frequency_cm-1": 128, "symmetry": "E1g", "allowed_in": "Raman", "gruneisen_parameter": 1.1, "slope_cm-1_per_GPa": 1.5, "kinetic_energy_and_motion": "Ta 82%, S 18%"}, {"frequency_cm-1": 136, "symmetry": "Bu", "allowed_in": "neither Raman nor infrared", "gruneisen_parameter": 2.1, "slope_cm-1_per_GPa": 3.1, "kinetic_energy_and_motion": "Ta 97%"}, {"frequency_cm-1": 137, "symmetry": "Bg", "allowed_in": "neither Raman nor infrared", "gruneisen_parameter": 0.3, "slope_cm-1_per_GPa": 0.5, "kinetic_energy_and_motion": "Ta 90%"}, {"frequency_cm-1": 138, "symmetry": "E2g", "allowed_in": "Raman", "gruneisen_parameter": 2.9, "slope_cm-1_per_GPa": 4.2, "kinetic_energy_and_motion": "Ta 80%, S 20%"}, {"frequency_cm-1": 141, "symmetry": "Ag", "allowed_in": "Raman", "gruneisen_parameter": 0.6, "slope_cm-1_per_GPa": 0.9, "kinetic_energy_and_motion": "Ta 86%"}, {"frequency_cm-1": 175, "symmetry": "Ag", "allowed_in": "Raman", "gruneisen_parameter": 0.78, "slope_cm-1_per_GPa": 1.4, "kinetic_energy_and_motion": "Ta 93%"}, {"frequency_cm-1": 266, "symmetry": "E1u", "allowed_in": "infrared", "gruneisen_parameter": 0.87, "slope_cm-1_per_GPa": 2.5, "kinetic_energy_and_motion": "S 86%; stretches Ta–S"}, {"frequency_cm-1": 272, "symmetry": "E2g", "allowed_in": "Raman", "gruneisen_parameter": 1.0, "slope_cm-1_per_GPa": 2.9, "kinetic_energy_and_motion": "S 72%, Ta 28%; stretches Ta–S"}, {"frequency_cm-1": 279, "symmetry": "Au", "allowed_in": "infrared", "gruneisen_parameter": 1.98, "slope_cm-1_per_GPa": 5.8, "kinetic_energy_and_motion": "S 81%, Ta 19%; stretches Ta–S"}, {"frequency_cm-1": 284, "symmetry": "Bg", "allowed_in": "neither Raman nor infrared", "gruneisen_parameter": 1.08, "slope_cm-1_per_GPa": 3.2, "kinetic_energy_and_motion": "S 90%"}, {"frequency_cm-1": 288, "symmetry": "E1g", "allowed_in": "Raman", "gruneisen_parameter": 0.95, "slope_cm-1_per_GPa": 2.9, "kinetic_energy_and_motion": "S 82%, Ta 18%"}, {"frequency_cm-1": 288, "symmetry": "Ag", "allowed_in": "Raman", "gruneisen_parameter": 0.71, "slope_cm-1_per_GPa": 2.2, "kinetic_energy_and_motion": "S 86%"}, {"frequency_cm-1": 294, "symmetry": "Bu", "allowed_in": "neither Raman nor infrared", "gruneisen_parameter": 0.57, "slope_cm-1_per_GPa": 1.8, "kinetic_energy_and_motion": "S 94%"}, {"frequency_cm-1": 300, "symmetry": "E2u", "allowed_in": "neither Raman nor infrared", "gruneisen_parameter": 0.83, "slope_cm-1_per_GPa": 2.6, "kinetic_energy_and_motion": "S 90%"}, {"frequency_cm-1": 301, "symmetry": "Bg", "allowed_in": "neither Raman nor infrared", "gruneisen_parameter": 2.54, "slope_cm-1_per_GPa": 8.1, "kinetic_energy_and_motion": "S 100%; stretches Ta–S"}, {"frequency_cm-1": 324, "symmetry": "Au", "allowed_in": "infrared", "gruneisen_parameter": 1.75, "slope_cm-1_per_GPa": 6.0, "kinetic_energy_and_motion": "S 100%; stretches Ta–S"}, {"frequency_cm-1": 335, "symmetry": "E1u", "allowed_in": "infrared", "gruneisen_parameter": 1.14, "slope_cm-1_per_GPa": 4.0, "kinetic_energy_and_motion": "S 96%; stretches Ta–S"}, {"frequency_cm-1": 336, "symmetry": "E2g", "allowed_in": "Raman", "gruneisen_parameter": 1.29, "slope_cm-1_per_GPa": 4.6, "kinetic_energy_and_motion": "S 95%; stretches Ta–S"}, {"frequency_cm-1": 366, "symmetry": "Ag", "allowed_in": "Raman", "gruneisen_parameter": 0.32, "slope_cm-1_per_GPa": 1.2, "kinetic_energy_and_motion": "S 92%; stretches Ta–S"}, {"frequency_cm-1": 373, "symmetry": "E2g", "allowed_in": "Raman", "gruneisen_parameter": 0.8, "slope_cm-1_per_GPa": 3.1, "kinetic_energy_and_motion": "S 96%; stretches Ta–S"}, {"frequency_cm-1": 391, "symmetry": "E1u", "allowed_in": "infrared", "gruneisen_parameter": 0.61, "slope_cm-1_per_GPa": 2.5, "kinetic_energy_and_motion": "S 89%; stretches Ta–S"}, {"frequency_cm-1": 394, "symmetry": "Bu", "allowed_in": "neither Raman nor infrared", "gruneisen_parameter": 0.9, "slope_cm-1_per_GPa": 3.7, "kinetic_energy_and_motion": "S 87%; stretches Ta–S"}], "bulk_modulus_GPa": 95, "percent_change_of_axes_for_1_percent_of_volume": {"a": 0.49, "c": 0.02}}, "ground_state": {"method": "r²SCAN", "program": "dft", "energy_above_hull_meV_per_atom": 22, "magnetic_order": "none"}, "notes_on_the_results": {"notes": ["If it's really a metal, free electrons largely hide the infrared lines.", "A separate calculation of its harmonic spectrum, by frozen waves, found no imaginary mode at its own wavevectors."]}, "run_times": {"this_property": ["r²SCAN relaxation in a fixed cell, 5 runs (14 atoms, 375 k-points): from 7 s to 37 s (both of those: 3 steps) on 16 vCPUs, summing to 93 s.", "r²SCAN DFPT Γ-point phonons with their ground state, 3 runs (14 atoms, 375 k-points): 17 to 27 min each on 16 vCPUs (Intel Xeon), summing to 65 min.", "Together these used 18 vCPU-hours."]}}